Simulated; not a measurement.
{"formula": "Eu3Al2Ge4", "space_group": "C2/m", "property": "electric field gradients and quadrupole couplings", "method": {"name": "r²SCAN", "program": "dft", "known_error": "In our tests on 74 crystals, none a known magnet or with a U, 83 quadrupole couplings lay typically 10% from the measured ones, but small ones can be far off, and in four salts with nearly degenerate d orbitals Fe's Mössbauer splittings were mostly 1.6 to 3 times too large."}, "notes": ["The gradients are for atoms at rest. Vzz is the tensor's principal value of largest size. A coupling is the size of eQVzz/h, for the isotope's tabulated quadrupole moment Q (Stone, IAEA, INDC(NDS)-0833, 2021). A site's number counts its element's sites in the structure's order.", "Spin–orbit coupling is left out, which can move the gradients at and beside Eu. In our tests it moved some heavy elements' by next to nothing, and Bi's in Bi₂Se₃ by over half.", "We haven't compared a gradient at Eu with measurement, so the known error doesn't cover it.", "The gradients are those of the magnetic state, whose order, uneven filling of the orbitals or slight distortion can give a site a gradient or an asymmetry that the structure's symmetry forbids. Where it makes a site's atoms differ, the largest is given. An NQR line leaves out the hyperfine field of that order, which would split it.", "The remaining notes are on the crystal's structure and ground state.", "r²SCAN puts Eu's filled 4f levels too high, which narrows the gap of a compound of divalent Eu or closes it, and its volume can be 5% too small.", "r²SCAN can choose the wrong magnetic order in a metal."], "structure": {"cell": {"a": 12.123, "b": 4.167, "c": 8.741, "beta": 110.97}, "sites": [["Eu", "2a", 0, 0, 0], ["Eu", "4i", 0.3921, 0, 0.3142], ["Al", "4i", 0.2984, 0, 0.6508], ["Ge", "4i", 0.1008, 0, 0.3905], ["Ge", "4i", 0.2881, 0, 0.9447]], "relaxed_in": "r²SCAN", "starting_structure": "a calculated one from the Open Quantum Materials Database"}, "values": {"sites": {"Eu1": {"Vzz_1e21_V_per_m2": -2.91, "asymmetry": 0.78, "isotope": "151Eu", "quadrupole_coupling_size_MHz": 63.5, "highest_NQR_line_MHz": 17.4}, "Eu2": {"Vzz_1e21_V_per_m2": -5.64, "asymmetry": 0.64, "isotope": "151Eu", "quadrupole_coupling_size_MHz": 123, "highest_NQR_line_MHz": 34.5}, "Al": {"Vzz_1e21_V_per_m2": 1.56, "asymmetry": 0.59, "Vzz_axis": "at 83° to its shortest bond (to Ge)", "isotope": "27Al", "quadrupole_coupling_size_MHz": 5.55, "highest_NQR_line_MHz": 1.57}, "Ge1": {"Vzz_1e21_V_per_m2": 2.77, "asymmetry": 0.03, "isotope": "73Ge", "quadrupole_coupling_size_MHz": 13.1, "highest_NQR_line_MHz": 2.19}, "Ge2": {"Vzz_1e21_V_per_m2": -13.0, "asymmetry": 0.37, "isotope": "73Ge", "quadrupole_coupling_size_MHz": 61.7, "highest_NQR_line_MHz": 10.2}}}, "ground_state": {"method": "r²SCAN", "program": "dft", "energy_above_hull_meV_per_atom": 5, "magnetic_order": "ferromagnetic"}, "notes_on_the_results": {"notes": ["By Löwdin's projections, Al's p orbital along the axis of Vzz holds 0.60 electrons, and the two across it 0.67 each on average. These counts move charge from anions to cations, so they compare only between sites with like neighbours, and to about 0.03 electron. In our tests an imbalance of under 0.2 electron followed the gradient poorly.", "At Eu1, Eu2, Ge1 and Ge2, a coarser mesh of k-points may change the gradient by up to a quarter, or by 0.04 × 10²¹ V/m² where it is small."]}, "run_times": {"this_property": ["r²SCAN single point with electric field gradients, 2 runs (9 atoms, spin-polarised): 87 s (972 k-points) and 3.0 min (1,920 k-points) on 16 vCPUs (AMD EPYC).", "r²SCAN single point (9 atoms, 480 k-points, spin-polarised): 68 s on 16 vCPUs (AMD EPYC).", "Together these used 89 vCPU-minutes."]}}